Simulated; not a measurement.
{"fragment": "NO", "formula": "NO", "face": "Ru(10-15)", "about": "Part of a network of reactions for the thermal atomic layer deposition of Ru on itself. The slab was cut from the crystal at rev-vdW-DF2's lattice (a = 2.711, c = 4.276 Å), and is 7.2 Å thick, with its lowest 50% of atoms held. It has narrow (0001) terraces, between steps of both close-packed sorts. In rev-vdW-DF2's tests of this slab with Cl, CO and an adatom, a finer k-mesh than the energies' moved an energy of adsorption by up to 0.01 eV (0.6%), a wider cell (where the site was the same) by 0.01 eV (0.6%), and more held layers by 0.13 eV (7.0%), where the percentages are of those energies' mean size.", "method": "Plane-wave PAW DFT. rev-vdW-DF2 made the structures and vibrations, from starts that learned potentials proposed, and r²SCAN+rVV10, optB88-vdW and RPBE are single points on those structures. optB88-vdW is close kin to rev-vdW-DF2, so their agreement shows little, and RPBE has no dispersion, so it binds large fragments too weakly. A star marks what is adsorbed. Each fragment is alone in its cell on a clean face, where a film that grows is crowded and rough. Energies are electronic, with no zero-point energy unless they say so. The slab is Ru80, with its lowest 40 atoms held, in a cell of 1.35 nm² by 22.5 Å, with a dipole correction. Its k-mesh is 2×2 shifted for structures and 3×3 for energies, which are extrapolated from a Gaussian smearing of 0.2 eV. Each energy had a search for lower electronic states. rev-vdW-DF2's also tested for a magnet, and the other methods have spin only where it found one. Free molecules and solids were relaxed in rev-vdW-DF2 too, in cells and meshes of their own, and each method has one cutoff for them and the slab. Atoms count as bonded within 1.22 times the sum of their covalent radii plus 0.1 Å, and hollows of different stacking aren't told apart. Wavenumbers are with the slab held still, so by the reduced mass the stretch of a bond to one of its atoms is too low, by up to about half where that atom is much the lighter.", "search": "The learned potential PET-MAD relaxed 40 starts, which were made by docking it at random sites. It then tried 16 changes to the lowest. Another learned potential relaxed 48 more starts. DFT relaxed 5 of the proposed structures.", "known_errors": ["Against 9 binding energies of H, O and small molecules on Ru, Rh and Ir, derived from measurements, the mean absolute error was 0.33 eV (29% of the mean size) in rev-vdW-DF2, 0.49 (43%) in r²SCAN+rVV10, 0.33 (29%) in optB88-vdW and 0.29 (25%) in RPBE. In rev-vdW-DF2, all of them were too strong. RPBE's error is mostly that of NH₃ and two alkanes, which it binds too weakly or not at all. In rev-vdW-DF2, 7 differences between them of over 0.2 eV (0.61 on average) were 25% off, and 100% had the right sign. So rev-vdW-DF2 missed our pass mark (0.2 eV and 25%, with differences under 50% off and 85% right in sign). Trends between faces are barely tested. No measured case had a halogen, a precursor or a large ligand, or was on Mo or a compound.", "A random 75 early fragments were searched again, about three times as hard and from another seed. In rev-vdW-DF2 that found a state over 0.1 eV lower (3% of a mean formation energy) in 6 of them, by at most 0.8 eV. The larger ones among them had had about 50 to 65 starts on PET-MAD, where later ones have 112."], "adsorption_energy_eV": {"reaction": "NO(g) → NO*", "unpaired_electrons_in_the_gas": 1, "rev-vdW-DF2": -3.22, "r²SCAN+rVV10": -3.38, "optB88-vdW": -3.13, "RPBE": -2.26, "range": "1.12 eV, 37% of their mean size (0.25 eV without RPBE)", "signs": "agree"}, "formation_energy_eV": {"reaction": "NH3(g) + H2O(g) → NO* + 2.5 H2(g)", "rev-vdW-DF2": 0.99, "r²SCAN+rVV10": 1.08, "optB88-vdW": 0.97, "RPBE": 1.84, "range": "0.87 eV, 71% of their mean size (0.11 eV without RPBE)", "signs": "agree"}, "desorption": {"about": "Whole, by detailed balance with an ideal gas, assuming that every collision sticks with no barrier, on 15 sites a nm². It may react sooner. The adsorbate's atoms vibrate harmonically on a rigid slab, with imaginary modes and those under 50 cm⁻¹ raised to that, which understates the entropy of what is loosely bound.", "°C": [200, 300, 400], "rev-vdW-DF2_zero_point_change_on_adsorbing_eV": 0.05, "free_energy_of_adsorption_at_10_Pa_eV": {"rev-vdW-DF2": [-1.96, -1.7, -1.44], "r²SCAN+rVV10": [-2.11, -1.85, -1.59], "optB88-vdW": [-1.87, -1.61, -1.35], "RPBE": [-1.0, -0.74, -0.48]}, "log10_rate_constant_per_s": {"rev-vdW-DF2": [-16.7, -10.8, -6.7], "r²SCAN+rVV10": [-18.3, -12.2, -7.8], "optB88-vdW": [-15.7, -10.0, -6.0], "RPBE": [-6.4, -2.3, 0.5], "range": [11.9, 9.9, 8.3], "range_without_RPBE": [2.6, 2.2, 1.8]}}, "in_rev-vdW-DF2": {"bonded": "N to 3 Ru; O to 2 Ru", "bonds_to_the_slab_Å": {"N1–Ru(s)": [1.99, 1.99, 2.06], "O2–Ru(s)": [2.19, 2.19]}, "own_bonds_Å": {"N1–O2": 1.41}, "bader_charge_e": -1.08, "bader_charges_e": {"N1": -0.48, "O2": -0.6}, "work_function_eV": {"clean": 4.87, "with_it": 4.94}, "d_band_centre_of_the_bonded_atoms_when_clean_eV": -1.45, "largest_move_of_a_slab_atom_Å": 0.12, "wavenumbers_cm-1": "265 266 382 496 527 685", "poses_and_their_eV_above_it_on_the_structures_mesh": [["N to 3 Ru; O to 2 Ru", 0.0], ["N to 1 Ru", 0.26], ["N to 2 Ru", 0.29], ["N to 1 Ru", 0.34], ["N to 3 Ru", 0.39]], "structure_Å": "N1 0.00 0.00 -0.11; O2 1.04 0.11 0.84; Ru(s) 0.10 1.43 -1.49; Ru(s) 0.40 -1.38 -1.49; Ru(s) -1.98 -0.21 -0.64; Ru(s) 2.34 1.60 -0.10; Ru(s) 2.63 -1.06 -0.10"}, "run_times": ["a search for a fragment's poses with the learned potential PET-MAD (82 atoms): 123 s on 16 vCPUs (AMD EPYC).", "relaxations with a learned potential, and not DFT (82 atoms): 10 s on one shared H100.", "rev-vdW-DF2 relaxation of a slab, 6 runs (80 to 82 atoms): 45 to 137 s each on 16 vCPUs (AMD EPYC, Intel Xeon).", "rev-vdW-DF2 single point on a slab, with a search for lower electronic states, 3 runs (80 to 82 atoms): 29 to 807 s each on 16 vCPUs (AMD EPYC, Intel Xeon).", "r²SCAN+rVV10 single point on a slab, with a search for lower electronic states, 2 runs (80 to 82 atoms): 156 to 426 s each on 16 vCPUs (AMD EPYC, Intel Xeon).", "optB88-vdW single point on a slab, with a search for lower electronic states, 2 runs (80 to 82 atoms): 54 to 78 s each on 16 vCPUs (AMD EPYC, Intel Xeon).", "RPBE single point on a slab, with a search for lower electronic states, 2 runs (80 to 82 atoms): 37 to 50 s each on 16 vCPUs (AMD EPYC).", "rev-vdW-DF2 force constants of an adsorbate by finite differences in the DFT code (82 atoms): 807 s on 16 vCPUs (Intel Xeon)."]}